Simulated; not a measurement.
{"property": "formation energy and charge levels of a defect in a 2D semiconductor or insulator", "host": "monolayer WS₂ (2H)", "formula": "WS2", "defect": "an adatom of Ga", "symbol": "Ga_ad", "series": ["Adatoms on monolayer WS₂, with what is put in changing", "Monolayers with Ga as an adatom, with the host changing"], "method": "Plane-wave PAW DFT in our DFT code, on a free-standing monolayer that repeats only in its plane, with no symmetry and no vibrations. r²SCAN+rVV10 made 82 rough relaxations in a cell of 48 sites at one k-point, from different sites, remade bonds, random moves and net spins, and from the lowest neutral shapes among 120 relaxations in the learned potential PET-MAD and in another. r²SCAN+rVV10 relaxed the lowest few at each charge in the main cell of 108 sites at Γ, and HSE06, which has no dispersion here, relaxed the lowest few of those, and each charge's shape at the next. r²SCAN+rVV10 also tried HSE06's lowest. rev-vdW-DF2 relaxed only r²SCAN+rVV10's lowest, or failing that HSE06's. Each of these three functionals has its own lattice, which is held. Forces were brought under 0.025 eV/Å. The charges from −2 to +2 were tried. The screened hybrid is a single point on HSE06's structure. It is r²SCAN with a share of exact exchange that follows the sheet's calculated screening, from 7% at short range to 100% at long range. Spin–orbit coupling is only in the values that name it, which are single points with any moment along the normal. Each listed charge's lowest state in the main cell was tested by our DFT code's search for lower electronic states. A charged cell is corrected to a lone defect by our own form of the dielectric-slab correction (after Komsa and others, Phys. Rev. X 4, 031044), with r²SCAN+rVV10's static polarisabilities and the far atoms' potentials.", "lab_check_and_known_error": "This kind missed its lab check for levels, sites and ionisation energies, and passed it for the type of doping. The levels were measured by tunnelling in Mo and W dichalcogenides on substrates, while these sheets are free, and are themselves uncertain by 0.1 to 0.35 eV. With spin–orbit shifts added, HSE06's one-electron levels missed 21 measured depths by 0.30 eV on average (14% of the gap, against a mark of 10%), mostly by being shallower, and ordered 87% of clearly different pairs rightly. Its charge transition levels missed 12 by 0.29 eV (15%), the screened hybrid's by 0.27 (14%), and both ordered only 55% rightly. HSE06 had the measured type of doping in 24 of 26 cases, and the site, shape or spin in 10 of 14, some of them measured on thicker crystals, and two hosts' ionisation energies missed by 3% on average. Before doubtful measurements were set aside those were 25 of 29, 10 of 15 and, for three hosts, 6%. No formation energy was checked against a measurement. In r²SCAN+rVV10, and mostly in Mo and W dichalcogenides, a cell about twice as large moved formation energies and levels by 0.02 eV on average (under 1% of the mean energy or gap), though a shallow carrier's can move by 0.2. In that functional VASP repeated 49 formation energies to 0.02 eV on average (0.7% of their mean size), and 99 levels to under 0.01 eV (0.3% of the gap). In 59 cases from across this kind, a search with three times the starts found an HSE06 state that was over 0.1 eV lower (4% of a typical gap) at 10 of 195 charges, by up to 0.85 eV, though at none in a Mo or W dichalcogenide.", "definitions": "A defect counts as named while its guests stay near their sites and no other atom leaves its own by most of a bond. Other defects of the same atoms, such as swaps, weren't searched in full. Charge transition levels are thermodynamic, between the lowest shapes and spins found at each charge, and include the weakly screened energy of charging a sheet in vacuum. Of the band gaps, only the screened hybrid's and G₀W₀'s have that energy too, so a level just beyond another method's edge (a negative depth) can be inside a free sheet's gap. The screened hybrid's depths can be a few tenths of an eV too large, as its gap is mostly wider than G₀W₀'s and lacks spin–orbit coupling. A substrate or a dielectric would narrow the gap, and make donors and acceptors shallower. A carrier spreads over the cell if its mean weight on the outer half of the atoms is over 60% of that on all. A charge that is only such a carrier isn't counted, and a method that doesn't hold a charge has no value for its levels. A defect that is positive at mid-gap acts as a donor, and one that is negative as an acceptor, while a neutral one may still be a deep trap. There two charges are given where a level lies within 0.1 eV, and a neutral defect's spread carrier counts as given up. The screening length is 2π times the in-plane polarisability. One-electron levels are Kohn–Sham eigenvalues above that method's valence band, aligned by the far atoms with no charge correction. They're among the ten bands on either side of the last filled one, less those that spread over the cell. Without spin or spin–orbit coupling each holds two electrons. HSE06's solid reservoirs have r²SCAN+rVV10's cells, which are scaled to its own minimum unless they hold layers, chains or molecules. In a limit that is rich in one of the host's elements, the monolayer sets the other's, and no further compound is considered. A method in which the monolayer is unstable against its elements has no such limits. Heights count from the bent sheet, and nearest atoms are in Å from the defect's middle, with z along the normal. Moments are Hirshfeld's. A small v is a vacancy.", "notes": ["At the charge +2, r²SCAN+rVV10 didn't hold a further hole at the defect.", "At the charge -2, r²SCAN+rVV10 didn't hold a further electron at the defect."], "host_values": {"lattice_constants_Å": {"HSE06": [3.159], "r²SCAN+rVV10": [3.17], "rev-vdW-DF2": [3.173]}, "bonds_in_HSE06_Å": {"W–S": [2.4]}, "band_gap_eV": {"HSE06": 2.36, "screened hybrid": 2.93, "r²SCAN+rVV10": 1.97, "rev-vdW-DF2": 1.86, "r²SCAN+rVV10 with spin–orbit coupling": 1.71, "G₀W₀ from r²SCAN, on HSE06's structure": 2.7}, "valence_band_from_the_vacuum_eV": {"HSE06": -6.11, "screened hybrid": -6.43, "r²SCAN+rVV10": -5.95, "rev-vdW-DF2": -5.93, "r²SCAN+rVV10 with spin–orbit coupling": -5.72}, "static_screening_length_in_r²SCAN+rVV10_Å": 37.7, "formation_energy_eV_per_formula_unit": {"HSE06": -2.74, "r²SCAN+rVV10": -2.55, "rev-vdW-DF2": -2.49}}, "formation_energy_when_neutral_eV": {"caution": "Some of these results are doubtful; see the notes after them.", "from solid Ga (Cmce)": {"HSE06": 1.97, "r²SCAN+rVV10": 1.98, "rev-vdW-DF2": 1.58}, "notes_on_the_results": {"caution": ["A carrier spreads over the cell, so this value depends on the cell's size. In r²SCAN+rVV10 it moves by +0.19 eV from Γ to the zone's boundary."]}}, "energy_released_as_the_free_neutral_atom_joins_the_sheet_eV": {"HSE06": 0.68, "r²SCAN+rVV10": 1.05, "rev-vdW-DF2": 1.08}, "charge_with_the_Fermi_level_at_mid_gap": {"HSE06": "+1", "screened hybrid": "+1", "r²SCAN+rVV10": "+1", "rev-vdW-DF2": "+1"}, "charges_stable_within_the_gap": {"HSE06": [1, 0], "screened hybrid": [1, 0]}, "charge_transition_levels": [{"transition": "(+1/0)", "caution": "Some of these results are doubtful; see the notes after them.", "from_the_vacuum_eV": {"HSE06": -4.26, "screened hybrid": -4.32, "r²SCAN+rVV10": -4.42, "rev-vdW-DF2": -4.55, "r²SCAN+rVV10 with spin–orbit coupling": -4.45}, "above_the_valence_band_eV": {"HSE06": 1.86, "screened hybrid": 2.11, "r²SCAN+rVV10": 1.53, "rev-vdW-DF2": 1.38, "r²SCAN+rVV10 with spin–orbit coupling": 1.28}, "below_the_conduction_band_eV": {"HSE06": 0.51, "screened hybrid": 0.82, "r²SCAN+rVV10": 0.44, "rev-vdW-DF2": 0.48, "r²SCAN+rVV10 with spin–orbit coupling": 0.44}, "notes_on_the_results": {"caution": ["A carrier spreads over the cell, so this is a shallow, band-like level whose depth is mostly set by the cell's size, above all in the screened hybrid. In r²SCAN+rVV10 it moves by +0.19 eV from Γ to the zone's boundary."]}}, {"transition": "(0/-1)", "caution": "Some of these results are doubtful; see the notes after them.", "from_the_vacuum_eV": {"HSE06": -3.32, "screened hybrid": -3.44, "r²SCAN+rVV10": -3.53, "rev-vdW-DF2": -3.73, "r²SCAN+rVV10 with spin–orbit coupling": -3.6}, "above_the_valence_band_eV": {"HSE06": 2.79, "screened hybrid": 2.99, "r²SCAN+rVV10": 2.42, "rev-vdW-DF2": 2.2, "r²SCAN+rVV10 with spin–orbit coupling": 2.12}, "below_the_conduction_band_eV": {"HSE06": -0.43, "screened hybrid": -0.07, "r²SCAN+rVV10": -0.45, "rev-vdW-DF2": -0.33, "r²SCAN+rVV10 with spin–orbit coupling": -0.41}, "notes_on_the_results": {"caution": ["A carrier spreads over the cell at one of the two charges, so this value depends on the cell's size. In r²SCAN+rVV10 it moves by -0.00 eV from Γ to the zone's boundary. At the charge -1 the carrier is lower when spread over the cell in HSE06 and r²SCAN+rVV10, where a higher state that holds it is counted."]}}], "agreement_of_the_methods": "HSE06, r²SCAN+rVV10 and rev-vdW-DF2 agree on the sign of the formation energy from the elements, and span 0.40 eV, or 20% of the largest. HSE06, screened hybrid, r²SCAN+rVV10 and rev-vdW-DF2 agree on its charge at mid-gap. From the vacuum, the 4 functionals' (+1/0) levels span 0.29 eV, or 12% of HSE06's gap. From the vacuum, the 4 functionals' (0/-1) levels span 0.41 eV, or 17% of HSE06's gap.", "states": [{"charge": 1, "method": "HSE06", "net_spin_μB": 0, "structure": "One Ga lies 2.06 Å beyond the sheet's outer plane of atoms, in line with a site of W along the normal, with 3 S at 2.77 Å and 1 W at 3.61 Å.", "Bader_charges_e": ["Ga +0.75"], "one_electron_levels_in_the_gap_eV": {"HSE06": [], "r²SCAN+rVV10 with spin–orbit coupling": []}, "charge_correction_eV": 0.94, "nearest_atoms": ["Ga 0.00 0.00 3.64", "S 1.60 -0.92 1.58", "S 0.00 1.85 1.58", "S -1.61 -0.92 1.58", "W 0.00 0.00 0.04"], "next_states_found": [{"higher_by_eV": {"HSE06": 0.18}, "net_spin_μB": 0, "structure": "One Ga lies 2.18 Å beyond the sheet's outer plane of atoms, in a hollow, with 3 S at 2.85 Å."}]}, {"charge": 0, "method": "HSE06", "net_spin_μB": 1, "structure": "One Ga lies 1.96 Å beyond the sheet's outer plane of atoms, in line with a site of W along the normal, with 3 S at 2.71 Å and 1 W at 3.51 Å.", "largest_moments_μB": ["W 0.17", "W 0.07", "W 0.07", "W 0.07", "W 0.06", "W 0.06", "W 0.06"], "Bader_charges_e": ["Ga +0.71"], "electrons_spread_over_the_cell": 1, "one_electron_levels_in_the_gap_eV": {"HSE06": [], "r²SCAN+rVV10 with spin–orbit coupling": []}, "nearest_atoms": ["Ga 0.00 0.00 3.54", "S 0.00 1.86 1.57", "S 1.61 -0.93 1.57", "S -1.61 -0.93 1.57", "W 0.00 0.00 0.03"], "next_states_found": [{"higher_by_eV": {"HSE06": 0.03}, "net_spin_μB": 1, "structure": "One Ga lies 2.16 Å beyond the sheet's outer plane of atoms, bridging two atoms, with 2 S at 2.69 Å."}]}, {"charge": -1, "method": "HSE06", "net_spin_μB": 0, "structure": "One Ga lies 2.07 Å beyond the sheet's outer plane of atoms, bridging two atoms, with 2 S at 2.60 Å.", "Bader_charges_e": ["Ga +0.51"], "one_electron_levels_in_the_gap_eV": {"HSE06": ["2.08: filled, 47% on W, 41% on S, 12% on Ga"], "r²SCAN+rVV10 with spin–orbit coupling": ["1.63 (×2): filled"]}, "charge_correction_eV": 0.74, "nearest_atoms": ["Ga 0.00 0.00 3.63", "S 1.58 -0.23 1.58", "S -1.59 -0.23 1.58", "S 0.00 2.51 1.58", "S 0.00 -2.97 1.65", "W 0.00 0.70 0.01"]}], "lowest_neutral_shapes_of_the_search": [{"method": "r²SCAN+rVV10, roughly, in the small cell", "above_the_lowest_eV": 0.0, "net_spin_μB": 1, "structure": "One Ga lies 2.07 Å beyond the sheet's outer plane of atoms, bridging two atoms, with 2 S at 2.59 and 2.68 Å."}, {"method": "r²SCAN+rVV10, roughly, in the small cell", "above_the_lowest_eV": 0.0, "net_spin_μB": 1, "structure": "One Ga lies 2.01 Å beyond the sheet's outer plane of atoms, in line with a site of W along the normal, with 1 S at 2.55 Å."}], "run_times": ["r²SCAN+rVV10 single point in our DFT code (48 atoms): 13 s on 4 vCPUs (AMD EPYC).", "r²SCAN+rVV10 rough relaxations of the search, up to eight in turn, in our DFT code, 19 runs (49 atoms): 48 to 11,945 s each on 4 vCPUs (AMD EPYC, Intel Xeon).", "relaxations with a learned potential, and not DFT (49 atoms): 3 s on one shared H100.", "relaxations with the learned potential PET-MAD, and not DFT (49 atoms): 84 s on 16 vCPUs (Intel Xeon).", "r²SCAN+rVV10 single point in our DFT code, 5 runs (108 to 109 atoms): 21 to 171 s each on 16 vCPUs (AMD EPYC, Intel Xeon).", "r²SCAN+rVV10 relaxation in our DFT code, 15 runs (109 atoms): 55 to 2,195 s each on 16 vCPUs (AMD EPYC, Intel Xeon).", "HSE06 single point in our DFT code (108 atoms): 15 s on one H200.", "HSE06 relaxation in our DFT code, 9 runs (109 atoms): 11 to 19 s each on one H100.", "HSE06 search for a lower electronic state in our DFT code, 4 runs (109 atoms): 33 to 56 s each on one H100.", "r²SCAN+rVV10 search for a lower electronic state in our DFT code, 4 runs (109 atoms): 171 to 1,488 s each on 16 vCPUs (AMD EPYC, AMD EPYC 9755, Intel Xeon).", "screened hybrid single point in our DFT code (108 atoms): 20 s on one H200.", "screened hybrid single point with a search for a lower electronic state in our DFT code, 3 runs (109 atoms): 30 to 93 s each on one H100.", "rev-vdW-DF2 single point in our DFT code (108 atoms): 19 s on 16 vCPUs (AMD EPYC).", "rev-vdW-DF2 relaxation with a search for a lower electronic state in our DFT code, 3 runs (109 atoms): 85 to 490 s each on 16 vCPUs (AMD EPYC 9755, Intel Xeon).", "r²SCAN+rVV10 spin–orbit single point in our DFT code (108 atoms): 9 s on one H200.", "r²SCAN+rVV10 spin–orbit single point with a search for a lower electronic state in our DFT code, 3 runs (109 atoms): 16 to 40 s each on one H100."]}